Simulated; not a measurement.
{"formula": "KGd(CO3)2", "space_group": "C2/c", "property": "dielectric response", "method": {"name": "r²SCAN finite displacements for the vibrations and the Born charges, by forces and Berry phases, and HSE06 perturbation theory for the electronic permittivity, at 0 K, in its magnetic order", "program": "dft", "known_error": "In our tests of this method on magnetic insulators in which HSE06 gave a value, most of them with a U, the electronic permittivity was typically 5% from the measured one (12 crystals, whose mean errors reached 10%), and the static one typically 7% (15, many measured at room temperature, whose mean errors reached 21%)."}, "notes": ["Perturbation theory here doesn't take r²SCAN with spin, so the electronic permittivity is HSE06's, on the same structure.", "The indices and the reflectance, at normal incidence, hold well below the gap and above the vibrations, and the polarisability is by Clausius and Mossotti's relation. A single permittivity is a mean over directions, and the single index and the reflectance follow from the mean electronic permittivity. The principal indices are listed lowest first, and the birefringence is their spread.", "Tensors have x along a and y in the plane of a and b, and a Born tensor is that of the atom at its site's listed position, with a row for each direction of the field. An element's sites are numbered in the structure's order.", "The listed frequencies are harmonic, at Γ and transverse, with each degenerate set given once. Stability away from Γ wasn't calculated.", "The remaining notes are on the crystal's structure and ground state.", "The gap in r²SCAN is typically 20 to 30% too narrow, by our tests.", "r²SCAN can choose the wrong magnetic order, or give one to a crystal that really has none."], "caution": "The crystal's structure or ground state is in some doubt; see the notes after the results.", "values": {"static_permittivity": 7.8, "electronic_permittivity": 2.63, "ionic_permittivity": 5.17, "refractive_index": 1.62, "principal_refractive_indices": [1.544, 1.651, 1.668], "birefringence": 0.124, "reflectance_below_the_gap": 0.056, "electronic_polarisability_Å3_per_formula_unit": 11.2, "static_permittivity_tensor": [[7.72, 0, -0.04], [0, 8.16, 0], [-0.04, 0, 7.51]], "electronic_permittivity_tensor": [[2.57, 0, 0.17], [0, 2.78, 0], [0.17, 0, 2.54]], "born_charges_e": [{"site": "K", "mean": 1.19, "tensor": [[1.21, 0, 0.03], [0, 1.16, 0], [0.08, 0, 1.19]]}, {"site": "Gd", "mean": 4.09, "tensor": [[4.07, 0, 0.08], [0, 4.37, 0], [-0.21, 0, 3.84]]}, {"site": "C", "mean": 2.37, "tensor": [[1.97, -1.38, 1.0], [-1.25, 3.0, 0.37], [1.26, 0.37, 2.13]]}, {"site": "O1", "mean": -1.73, "tensor": [[-1.51, 0.38, -0.71], [0.39, -1.28, 0.07], [-0.64, 0, -2.39]]}, {"site": "O2", "mean": -1.78, "tensor": [[-1.86, 1.46, -0.18], [1.38, -2.58, 0.06], [-0.31, 0.21, -0.88]]}, {"site": "O3", "mean": -1.5, "tensor": [[-1.23, 0.46, -0.17], [0.4, -1.9, -0.48], [-0.24, -0.52, -1.38]]}], "infrared_active_frequencies_cm-1": [81, 103, 111, 123, 124, 147, 158, 169, 181, 199, 219, 223, 254, 273, 335, 661, 667, 737, 756, 845, 847, 1101, 1101, 1353, 1415, 1518, 1521], "permittivity_that_each_adds": [0.39, 0.05, 0.26, 0.09, 0.33, 0.25, 0.34, 0.65, 0.35, 0.05, 0.43, 0.55, 0.44, 0.52, 0.0, 0.0, 0.0, 0.0, 0.0, 0.02, 0.0, 0.01, 0.0, 0.19, 0.01, 0.16, 0.05], "other_optical_frequencies_cm-1": [71, 72, 86, 109, 112, 122, 135, 137, 147, 151, 170, 185, 209, 211, 239, 247, 276, 336, 668, 673, 740, 746, 847, 850, 1102, 1110, 1401, 1409, 1509, 1518], "highest_polar_longitudinal_frequency_cm-1": 1650}, "structure": {"cell": {"a": 8.458, "b": 9.683, "c": 6.962, "beta": 110.51}, "sites": [["K", "4e", 0, 0.1261, 0.25], ["Gd", "4e", 0, 0.5967, 0.25], ["C", "8f", 0.233, 0.3777, 0.2598], ["O", "8f", 0.0879, 0.3834, 0.1094], ["O", "8f", 0.173, 0.2277, 0.7151], ["O", "8f", 0.229, 0.0192, 0.6171]], "relaxed_in": "r²SCAN", "starting_structure": "a calculated one from the Materials Project"}, "ground_state": {"method": "r²SCAN", "program": "dft", "energy_above_hull_meV_per_atom": 0, "magnetic_order": "antiferromagnetic", "kind_of_order_is_decided_in_this_method": false}, "notes_on_the_results": {"notes": ["Of the 5.17 that the ions add to the mean permittivity, 0.65 comes from the vibration at 169 cm⁻¹ (kinetic energy 60% O and 26% K), 0.55 from that at 223 cm⁻¹ (73% O and 19% Gd) and 0.52 from that at 273 cm⁻¹ (76% O and 17% Gd). The lowest vibration that adds 0.1 or more is at 81 cm⁻¹ (58% K and 37% O), and adds 0.39. The polar vibrations' mean frequency, weighted by what each adds and taken over inverse squares, is 158 cm⁻¹.", "The lowest optical vibration's kinetic energy is 57% Gd, 26% O and 12% K, and the highest one's 73% C and 27% O.", "The structure's symmetry forbids piezoelectricity.", "For comparison, the crystal was relaxed again and calculated wholly in PBEsol. Its volume there is 0.6% smaller. Its gap on the k-mesh is then 2.98 eV. That gives a mean electronic permittivity of 2.96 and a static one of 8.69, with the lowest vibration at 68 cm⁻¹. That relaxation, and any run in PBEsol with phonons or Berry phases, count in this record's times, but not in its values.", "The remaining notes are on the crystal's structure and ground state.", "The magnetic order is undecided, since the lowest states are too close to rank with confidence."]}, "run_times": {"this_property": ["r²SCAN finite-difference Γ-point phonons with their ground state (20 atoms, 45 k-points, spin-polarised): 8.0 min on 16 vCPUs (AMD EPYC).", "r²SCAN single point with Berry-phase polarisation, 33 runs (20 atoms, 4×4×4 k-mesh, spin-polarised): 12 to 24 s each on 16 vCPUs, summing to 10 min.", "HSE06 single point (20 atoms, 12 k-points, spin-polarised): 28 s on 16 vCPUs (AMD EPYC).", "HSE06 DFPT permittivity and Born charges with their ground state (20 atoms, 12 k-points, further k-points of its own for the field's response, spin-polarised): 5.7 min on 16 vCPUs (AMD EPYC).", "PBEsol single point (20 atoms, 45 k-points, spin-polarised): 22 s on 4 vCPUs (AMD EPYC).", "PBEsol single point (20 atoms, 160 k-points, spin-polarised): 25 s on 16 vCPUs (AMD EPYC).", "PBEsol relaxation (20 atoms, 45 k-points, spin-polarised, 9 steps): 25 s on 16 vCPUs (AMD EPYC).", "PBEsol single point with band energies, 2 runs (20 atoms, 160 k-points, spin-polarised): 29 s (bands at 39 k-points) and 37 s (bands at 90 k-points) on 16 vCPUs (AMD EPYC).", "PBEsol DFPT Γ-point phonons, permittivity and Born charges with their ground state (20 atoms, 45 k-points, further k-points of its own for the field's response, spin-polarised): 2.1 min on 16 vCPUs (AMD EPYC).", "Together these used 7.6 vCPU-hours."]}}